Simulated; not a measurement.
{"formula": "Pb3TcO6", "space_group": "Cmc2_1", "property": "Bader charges", "method": {"name": "r²SCAN+rVV10, with Bader's analysis of the density", "program": "our DFT code", "known_error": "In our tests on over 100 crystals, our DFT code's and VASP's mean charges of an element differed by 0.01 e in the median, and by about 0.3 e at most, in perchlorates, where our DFT code's match a calculation with all the electrons."}, "notes": ["Sites are numbered by element in the order of the structure's list, and are given only where an element's atoms differ by 0.05 e or more.", "A Bader charge is not an oxidation state: in a salt it's usually smaller, and in an alloy it also counts how the atoms share the space.", "Our own script averages the atoms' charges, and gives any maximum of the density on a bond between two like atoms of a non-metal or metalloid to those atoms.", "The values leave out spin–orbit coupling.", "The remaining notes are on the crystal's structure and ground state.", "Without a U, the gap in r²SCAN+rVV10 of a compound with moments on an open d shell can be several times too narrow.", "r²SCAN+rVV10 can choose the wrong magnetic order, or give one to a crystal that really has none."], "caution": "The crystal's structure or ground state is in some doubt; see the notes after the results.", "structure": {"cell": {"a": 9.265, "b": 12.756, "c": 5.995}, "sites": [["Pb", "4a", 0, 0.0962, 0], ["Pb", "8b", 0.2022, 0.4124, 0.0217], ["Tc", "4a", 0, 0.2932, 0.544], ["O", "4a", 0, 0.2621, 0.2602], ["O", "4a", 0, 0.4326, 0.5569], ["O", "8b", 0.1503, 0.2349, 0.679], ["O", "8b", 0.1617, 0.0108, 0.2556]], "relaxed_in": "r²SCAN+rVV10", "starting_structure": "a calculated one from the Open Quantum Materials Database"}, "values": {"mean_charges_e": {"Pb": 1.38, "Tc": 2.32, "O": -1.08}, "charges_of_unlike_sites_e": {"Pb1": 1.43, "Pb2": 1.36, "O1": -0.96, "O2": -1.04, "O3": -1.0, "O4": -1.24}, "mean_basin_volumes_Å3": {"Pb": 23.1, "Tc": 12.2, "O": 15.9}}, "ground_state": {"method": "r²SCAN+rVV10", "program": "our DFT code", "energy_above_hull_meV_per_atom": 58, "magnetic_order": "antiferromagnetic"}, "notes_on_the_results": {"notes": ["The remaining notes are on the crystal's structure and ground state.", "The ground state's band edges weren't searched for again with spin–orbit coupling, so its gap with that may be too wide."]}, "run_times": {"this_property": ["Our DFT code, r²SCAN+rVV10 single point with Bader charges (40 atoms, 120 k-points, spin-polarised): 2.6 min on 16 vCPUs (Intel Xeon)."]}}